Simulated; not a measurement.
{"formula": "Li5Ce5Si4N12", "space_group": "P-4b2", "property": "electric field gradients and quadrupole couplings", "method": {"name": "r²SCAN", "program": "dft", "known_error": "In our tests on 74 crystals, none a known magnet or with a U, 83 quadrupole couplings lay typically 10% from the measured ones, but small ones can be far off, and in four salts with nearly degenerate d orbitals Fe's Mössbauer splittings were mostly 1.6 to 3 times too large."}, "notes": ["The gradients are for atoms at rest. Vzz is the tensor's principal value of largest size. A coupling is the size of eQVzz/h, for the isotope's tabulated quadrupole moment Q (Stone, IAEA, INDC(NDS)-0833, 2021). A site's number counts its element's sites in the structure's order.", "Spin–orbit coupling is left out, which can move the gradients at and beside Ce. In our tests it moved some heavy elements' by next to nothing, and Bi's in Bi₂Se₃ by over half.", "The gradients are those of the magnetic state, whose order, uneven filling of the orbitals or slight distortion can give a site a gradient or an asymmetry that the structure's symmetry forbids. Where it makes a site's atoms differ, the largest is given. An NQR line leaves out the hyperfine field of that order, which would split it.", "The remaining notes are on the crystal's structure and ground state.", "r²SCAN leaves the 4f electron of trivalent Ce at the Fermi level, which can make an insulator a metal. A partly filled 4f shell has several states in r²SCAN, and a calculation can end in one that is up to 0.1 eV per atom above the lowest.", "Beside the open 4f shell of trivalent Ce, Eu or Yb, the gap in r²SCAN usually opens at the 4f levels, and was 4 to 8 times too narrow in our tests on five oxides.", "r²SCAN can choose the wrong magnetic order, or give one to a crystal that really has none."], "caution": "Some of these results are doubtful; see the notes after them.", "values": {"sites": {"Li1": {"Vzz_1e21_V_per_m2": 0.27, "asymmetry": 0.99, "isotope": "7Li", "quadrupole_coupling_size_MHz": 0.257, "highest_NQR_line_MHz": 0.148}, "Li2": {"Vzz_1e21_V_per_m2": 0.29, "asymmetry": 0.84, "isotope": "7Li", "quadrupole_coupling_size_MHz": 0.276, "highest_NQR_line_MHz": 0.154}, "Ce1": {"Vzz_1e21_V_per_m2": null}, "Ce2": {"Vzz_1e21_V_per_m2": null}, "Si": {"Vzz_1e21_V_per_m2": -1.9, "asymmetry": 0.27}, "N1": {"Vzz_1e21_V_per_m2": 1.87, "asymmetry": 0.57, "Vzz_axis": "at 23° to its shortest bond (to Si)", "isotope": "14N", "quadrupole_coupling_size_MHz": 0.925, "highest_NQR_line_MHz": 0.825}, "N2": {"Vzz_1e21_V_per_m2": 1.48, "asymmetry": 0.48, "Vzz_axis": "at 16° to its shortest bond (to Si)", "isotope": "14N", "quadrupole_coupling_size_MHz": 0.733, "highest_NQR_line_MHz": 0.637}, "N3": {"Vzz_1e21_V_per_m2": 0.87, "asymmetry": 0.63, "Vzz_axis": "at 48° to its shortest bond (to Si)", "isotope": "14N", "quadrupole_coupling_size_MHz": 0.43, "highest_NQR_line_MHz": 0.391}, "N4": {"Vzz_1e21_V_per_m2": -1.3, "asymmetry": 0.19, "Vzz_axis": "at 52° to its shortest bond (to Si)", "isotope": "14N", "quadrupole_coupling_size_MHz": 0.642, "highest_NQR_line_MHz": 0.512}}}, "structure": {"cell": {"a": 10.942, "c": 5.546}, "sites": [["Li", "2c", 0, 0.5, 0], ["Li", "8i", 0.114, 0.2929, 0.1455], ["Ce", "2d", 0, 0.5, 0.5], ["Ce", "8i", 0.1183, 0.8796, 0.2686], ["Si", "8i", 0.1104, 0.7323, 0.7625], ["N", "4g", 0.2133, 0.7133, 0], ["N", "4h", 0.1718, 0.6718, 0.5], ["N", "8i", 0.0316, 0.333, 0.8013], ["N", "8i", 0.1054, 0.8926, 0.7339]], "relaxed_in": "r²SCAN", "starting_structure": "a calculated one from the Materials Project"}, "ground_state": {"method": "r²SCAN", "program": "dft", "energy_above_hull_meV_per_atom": 11, "magnetic_order": "ferromagnetic", "kind_of_order_is_decided_in_this_method": false}, "notes_on_the_results": {"notes": ["In 10²¹ V/m², Vzz comes out as +3.7 (asymmetry 0.72) at Ce1 and −12.9 (asymmetry 0.73) at Ce2. That isn't given as a value, since the f shell may be partly filled, and this calculation can't be relied on for which of its orbitals are filled.", "By Löwdin's projections, N1's p orbital along the axis of Vzz holds 1.43 electrons, and the two across it 1.56 each on average; N2's p orbital along the axis of Vzz holds 1.44 electrons, and the two across it 1.53 each on average; N4's p orbital along the axis of Vzz holds 1.48 electrons, and the two across it 1.44 each on average. These counts move charge from anions to cations, so they compare only between sites with like neighbours, and to about 0.03 electron. In our tests an imbalance of under 0.2 electron followed the gradient poorly.", "Where the asymmetry is near 1, Vzz's sign and axis say little.", "The remaining notes are on the crystal's structure and ground state.", "The magnetic order is undecided, since the lowest states are too close to rank with confidence."]}, "run_times": {"this_property": ["r²SCAN single point with electric field gradients (52 atoms, 72 k-points, spin-polarised): 20 min on 16 vCPUs (AMD EPYC).", "r²SCAN single point (52 atoms, 72 k-points, spin-polarised): 20 min on 16 vCPUs (AMD EPYC).", "Together these used 11 vCPU-hours."]}}